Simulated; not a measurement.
{"formula": "ScCuZn2", "space_group": "Fm-3m", "property": "optical response and colour of a metal", "method": {"name": "r²SCAN", "program": "dft", "known_error": "In our tests on 21 metals, its reflectance near 633 nm missed the measured one by 4 percentage points in the median, but by 19 to 28 in copper, TiN and AuAl₂, and in an earlier test by 38 in VN."}, "notes": ["The spectrum is that of independent particles, without local fields or spin–orbit coupling. The free electrons' damping isn't calculated, but taken as 0.1 eV. The transitions between bands are smeared by 0.1 eV, and their lifetimes, which would smooth peaks and dips, are left out.", "A reflectance is a flat surface's at normal incidence, and the colour is that of its mirror reflection in daylight. They and ε are means over polarisations. The film is free-standing and has that mean ε, and the sunlight is AM1.5G. The sphere is far smaller than the wavelength, and a value for a range is a mean over photon energy.", "r²SCAN puts the filled d bands of Cu too high, so any transitions from them begin too low, in a true metal by some tenths of an eV.", "The lowest plasmon is taken as the first energy at which ε₁ rises through zero with an ε₂ under 2, or under 5 if that zero is sharp. The strongest peak of energy loss can lie far higher. Over 8 eV ε₁ often grazes zero, so the plasmon can be many eV wide, and another zero could have counted. Its energy hasn't been tested against measurement."], "structure": {"cell": {"a": 6.199}, "sites": [["Sc", "4a", 0, 0, 0], ["Cu", "4b", 0.5, 0.5, 0.5], ["Zn", "8c", 0.25, 0.25, 0.25]], "relaxed_in": "r²SCAN", "starting_structure": "a calculated one from the Materials Project"}, "values": {"unscreened_plasma_energy_of_free_electrons_eV": 4.86, "lowest_plasmon_eV": 13.67, "interband_onset_eV": null, "reflectance_percent": {"450 nm": 37, "550 nm": 45, "633 nm": 58, "650 nm": 58}, "permittivity_at_633_nm": {"ε1": -5.8, "ε2": 15}, "interband_ε2": {"0.5 eV": 18, "0.75 eV": 15, "1 eV": 21, "1.25 eV": 27, "1.5 eV": 23, "2 eV": 14, "3 eV": 8.9, "5 eV": 11}, "plasmonic_quality_−ε1/ε2_at_633_nm": 0.37, "colour_CIELAB": {"L*": 74, "a*": 9, "b*": 12, "C*": 15}, "sunlight_absorbed_by_an_opaque_piece_percent": 45, "daylight_through_a_10_nm_film_percent": 40, "absorption_of_a_small_sphere_in_water_um2_per_um3": {"400 to 700 nm": 21, "700 to 1350 nm": 6.0}, "mean_interband_ε2_from_800_to_2500_nm": 21}, "ground_state": {"method": "r²SCAN", "program": "dft", "energy_above_hull_meV_per_atom": 59, "magnetic_order": "none"}, "notes_on_the_results": {"notes": ["The mean ε₁ first rises through zero at 0.96 eV, but with an ε₂ of 21 that is too damped to count as a plasmon. The lowest zero that is sharp, or has little loss, is the plasmon at 13.67 eV.", "Up to 8 eV, the mean ε₂ of the transitions between bands has local peaks of 27 at 1.2 eV and 18 at 4.0 eV. It is already over 1 at 0.3 eV, the lowest energy that is looked at, so no onset is given. A clear window, in which it stays under 1 just above the plasmon, is looked for only where the plasmon lies under 5 eV.", "Between 0.5 and 5 eV, a small sphere of it in water absorbs with its most prominent peak at 2.28 eV, where its cross-section for each volume is 26 μm² per μm³ and ε is −1.3 + 8.8i. By 5 eV that cross-section has risen further, to 49. The sphere's plasmon needs ε₁ near −3.5 and a small ε₂.", "The remaining notes are on the crystal's structure and ground state.", "Another structure of this formula, one from Alexandria in space group Cmcm, lies 42 meV per atom below the crystal."]}, "run_times": {"this_property": ["r²SCAN single point with independent-particle optics (4 atoms, 1,024 k-points, 52 bands, k·p interpolation between the k-points): 19 s on 4 vCPUs (Intel Xeon)."]}}